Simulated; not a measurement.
{"formula": "CaCuCmO3Cl", "space_group": "P4/nmm", "property": "altermagnetism and spin splitting", "method": {"name": "r²SCAN+U (U = 3 eV on Cu)", "program": "dft", "known_error": "Its classing of a given order agreed with a second analysis for all 137 antiferromagnets in our tests, so it is as sure as the calculated order and structure."}, "notes": ["The values leave out spin–orbit coupling.", "The remaining notes are on the crystal's structure and ground state.", "Nearly all the compounds of Cm from which the hull is built are copies of like elements' compounds, so a missing competing phase is likelier than usual.", "The ground state's band edges weren't searched for again with spin–orbit coupling, so its gap with that may be too wide. The ground state's two gaps alone don't show whether spin–orbit coupling has inverted the bands.", "In our tests on ten oxides and oxychlorides of divalent Cu, the gap in r²SCAN with a U missed measured ones by 0.4 eV on average, and was from 1.0 too narrow to 0.4 too wide.", "With spin–orbit coupling a gap in r²SCAN+U is usually too narrow, unless the bands are inverted, so it needn't be nearer the real one than the gap without.", "r²SCAN+U can choose the wrong magnetic order, or give one to a crystal that really has none."], "structure": {"origin_choice": 2, "cell": {"a": 3.901, "c": 13.56}, "sites": [["Ca", "2c", 0.25, 0.25, 0.338], ["Cu", "2c", 0.25, 0.25, 0.7745], ["Cm", "2c", 0.25, 0.25, 0.0911], ["O", "2a", 0.75, 0.25, 0], ["O", "4f", 0.75, 0.25, 0.2269], ["Cl", "2c", 0.25, 0.25, 0.5754]], "relaxed_in": "r²SCAN+U (U = 3 eV on Cu)", "starting_structure": "a guess, made by putting other elements into another crystal's structure, with its cell estimated from like compounds, by learned potentials and a fit to DFT's volumes"}, "values": {"is_altermagnet": false, "largest_spin_moment_within_a_sphere_μB": 6.33}, "ground_state": {"method": "r²SCAN+U", "program": "dft", "energy_above_hull_meV_per_atom": 10, "magnetic_order": "antiferromagnetic"}, "notes_on_the_results": {"notes": ["In the calculated order, spins are opposed in half of the Cm–Cu pairs at 3.31 Å and in half of the Cm–Cm pairs at 3.70 Å. The real crystal's pattern can be another.", "It isn't an altermagnet, since a translation takes one spin's atoms to the other's, which makes the two spins' bands the same at every k-point. None of the orders that were searched is one."]}}